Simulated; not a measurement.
{"film": "Ru", "face": "Ru(0001)", "precursor": "Ru(acac)3", "co_reactants": ["Zn(C2H5)2"], "abbreviations": {"Hacac": "acetylacetone (enol), C5H8O2", "acac": "acetylacetonate, C5H7O2"}, "about": "A calculated cycle of thermal atomic layer deposition (ALD), in growth on one face of the film itself, so it says nothing of nucleation on another material. Its values are calculated, and use a measurement only where they say so. The precursor and the process may never have been tried, and volatility wasn't calculated. * marks an adsorbed species, (g) a gas and (s) a solid. Formulas show which atoms are joined, and no multiple bonds.", "caveat": "In rev-vdW-DF2's tests of this slab with Cl, CO and an adatom, a finer k-mesh than the energies' moved an energy of adsorption by up to 0.01 eV (0.5%), a wider cell (where the site was the same) by 0.01 eV (0.6%), and more held layers by 0.07 eV (3.3%), where the percentages are of those energies' mean size.", "series": ["Thermal ALD on Ru(0001) with Zn(C2H5)2, in which the metal's precursor changes", "Thermal ALD on Ru(0001) from Ru(acac)3, in which the co-reactant changes", "Thermal ALD from Ru(acac)3 and Zn(C2H5)2, in which the film or its face changes"], "conditions": "Ru(acac)3 at 10 Pa for 2 s, then Zn(C2H5)2 at 100 Pa for 10 s, each followed by 5 s in vacuum.", "method": {"slab": "The slab was cut from the crystal at rev-vdW-DF2's lattice (a = 2.711, c = 4.276 Å), and is 6.4 Å thick, with its lowest 50% of atoms held.", "dft": "Plane-wave PAW DFT in our DFT code. Each adsorbed fragment and each step was calculated alone on a slab about 11 to 14 Å wide. Learned potentials proposed poses and paths, and rev-vdW-DF2 gave the structures and the adsorbates' harmonic vibrations. r²SCAN+rVV10, optB88-vdW and RPBE are single points on those. optB88-vdW is close kin to rev-vdW-DF2, so their agreement shows little. RPBE has no dispersion, and can leave a molecule unbound on those structures, which acts as a false barrier to its landing, so its kinetics means little for bulky precursors.", "network": "The steps were listed by rule: the loss of each ligand, the scissions of small fragments, chosen transfers of H and of ligands, and the ways to volatile products. A step outside that list may be faster. A metal complex or silane that any of our cycles doses is taken only in the pose in which it lands, even where a step makes it on the face. Some have a form that is lower by 0.2 to about 2 eV, so such a step can be far too slow. A larger ligand breaks down only by the one or two routes that a rough search with the learned potential PET-MAD found easiest, and takes H in one order. That choice matters: for one Ru precursor, adding other cycles' carbon fragments cut the growth 7 to 600 times, and the precursor's own deposition thousands of times. The co-reactant by itself runs on all this cycle's steps, which depend on the precursor's ligands, so its own deposit, and whether growth counts as self-limited, can differ greatly between cycles on one face.", "rates": "Harmonic transition-state theory, on the adsorbates' own modes less a saddle's lowest, with those under 50 cm⁻¹ raised to that, and ideal gases with their full entropy. There's no tunnelling, and equivalent paths count once. Diffusion and a molecule's landing in its adsorbed state are assumed to have no barrier. An atom joins or leaves a solid, with no barrier, as a bare adatom. On a flat face a lone one usually lies well above the solid, so the last ligand may leave more easily at a real step or island. A metal atom can also do so with one of the face's O, as at a kink, and in a further run with one halogen. Either can give etching, which may or may not be real. Where DFT's layers of a compound film's own elements, or of Al or Zn, gather into islands, atoms also pass straight between those and the solids, which can speed etching as well as growth, though a step's values are a lone adatom's. Other atoms first have to leave theirs.", "simulation": "Our own mean-field rate equations, with 15 sites a nm² and nothing fitted to measurements, ran from the clean face for up to 100 cycles. Residues can go on building up for thousands, so even a growth that isn't marked as still changing may later fall, or stop. By-products never return, one with a metal, Si or B but no C or H leaves no faster than its vapour pressure in that functional allows (where it isn't also a reactant, and the calculated solids and 100 Pa of O2 can make it up; RPBE's is often many powers of ten above the others', and can give false etching), and the face keeps its structure. In a cycle, residues stay on top and block the face, and a solid that their chemical potentials favour is only noted. The precursor was also run by itself, on the steps that all its cycles on this face share, and once more with its metal's carbides, nitrides, oxides and phosphides free to grow and one atomic layer of the film within reach. Any carbon of its own can also become graphite, with no barrier, in a third such run, and in no other. In those three its own O, and its N except on a nitride, are crowded as its other fragments are. No other solid has a surface of its own, so the model can miss the growth of an oxide that ends a real window. The cycles ended sooner only where they repeated exactly, or were very slow to integrate. Any others are marked as still changing if their deposit varied by over 5% plus 0.005 atoms a nm² in the last 30, unless they swing. A swing's mean can depend on the time steps. Bare foreign adatoms that are under 1e-20 a site name no solid, unless the face also holds islands of them, or bare carbon chains.", "crowding": "A fragment's binding weakens as in DFT's layers of it, or of one with the same two or more atoms other than H, and steeply beyond the densest, which a small cell can make too sharp for a large ligand. Any other, and NH3, is raised by the layer's spreading pressure times its van der Waals footprint, and if it's volatile by at most its binding. Any attraction in DFT's layers is left out, unless single atoms gather into islands. A gas with a calculated vapour pressure counts as volatile above 1e-4 Pa, a sharp switch that can itself start or stop the growth. Only this cycle's own layers lend their curves, so another cycle on this face may crowd the same fragment differently. A molecule that may lie on top of the layer takes almost no room, so one that evaporates slowly can pile up past a layer. A metal complex's saddle is raised as its reactants are, and any other by the mean of its two sides. There are no hydrogen bonds between unlike species, so NH3 and H2O are hindered too much. In 5678 of our rev-vdW-DF2 calculations of a fragment or a saddle in a layer of another, made after this rule was chosen, the mean rise was 0.52 eV, and 0.80 eV by this rule, whose mean error was 0.50 eV (77% of the rises' mean size). 40% of those layers were of O, CO, Cl or F, and 75% on pure metals. A full layer can jam, since a step's products need their whole size in it, which can give a false lack of growth. Growth can be very sensitive to those sizes: making one residue 7% smaller cut one cycle's a hundredfold, and giving fragments that differ only in H their own sizes, in place of one, moved some onsets by over 200 K, in several functionals alike. The model also assumes that H crowds only H, that bare metal atoms crowd only each other, that a co-reactant's own O, N, halogen, Si, B, Al or Zn species crowd only each other (but for O beside a halide or oxide precursor), and that all the rest crowd each other. In DFT's layers those groups do crowd each other. The assumption stands in for a real layer's defects and for reactions on top of it, so the groups' amounts can add up to more than a real face holds. One further run has a single group. Where a layer was calculated in two cells, and its lone fragment binds more strongly in the wider one than in the narrower, that gain is left out, as is any smaller repulsion."}, "checks_against_measurements": ["This model missed our pass mark against published processes (70% of each outcome right, and temperatures within 50 K, better than guessing their median and 75% in order). So did an earlier version, whose cases guided its changes. It ran at its own doses, on flat faces, and is fitted to no case, but wasn't built blind to any. Growth counted, self-limited or not, at any temperature that the paper tried, unless one foreign solid stayed favoured. The figures are rev-vdW-DF2's. Its new cases are too few for a pass. Of 6 processes that grew the metal, it grew it in 3, but all of those are just old cases with one more dose. In 6 that grew an oxide or a nitride, it grew no metal, but nothing else either. For 7 precursors, its temperatures of decomposition were a mean 219 K from the published ones (42% of the absolute temperature; +162 K with its sign), or 120 K (23%; +40 K) if their carbon can become graphite, against 85 K for guessing their median. Many of the published ones are only upper bounds, and one is disputed. On the old cases, which are no test of the changes, it grew the metal in 19 of the 24 that did (RPBE in 4, and rev-vdW-DF2 in 2 if every adsorbate crowds every other), and wrongly in 3 of the 11 that didn't. It was off by 78 K (16%; +58 K) in 18 lowest reported temperatures of growth, against 47 K for guessing, and by 267 K (50%; +255 K) in 8 of decomposition, or 126 K (24%; +37 K) with graphite, against 86 K. Temperatures outside 50 to 650 °C count as those ends, and without graphite 9 of the 15 precursors didn't decompose below 650 °C. Most of the processes that grew the metal burn the ligands of Ru, Rh or Ir, and none confirms the model's growth from a chloride, or of a silicide or an aluminide.", "Against the tabulated enthalpies of 26 whole reactions of 12 precursors (halides, carbonyls and RuO₄), for each molecule of precursor, the mean absolute error was 1.57 eV (47% of the mean size) in rev-vdW-DF2, 1.59 (47%) in r²SCAN+rVV10, 1.94 (57%) in optB88-vdW and 1.76 (52%) in RPBE. Every one was too far uphill in every method, so the methods' spread doesn't show this error. VASP repeated three of them in all but RPBE, and was a further 0.05 to 0.36 eV uphill (2% to 13% of the error). In rev-vdW-DF2, 93 differences between them of over 0.3 eV (5.1 on average) were 15% off, and 95% had the right sign. So rev-vdW-DF2 missed our pass mark (0.5 eV and 15%). For 3 that burn two precursors' ligands, the mean absolute error was 5.53 eV (8.9% of the mean size) in rev-vdW-DF2, 4.46 (7.1%) in r²SCAN+rVV10, 5.67 (9.1%) in optB88-vdW and 4.88 (7.8%) in RPBE. So rev-vdW-DF2 missed our pass mark (the same).", "Against 15 barriers of small molecules on Ru, Rh, Ir and NiAl, derived from measurements (three are those of functionals that match molecular beams, one of them RPBE), the mean absolute error was 0.41 eV (46% of the mean size) in rev-vdW-DF2, 0.50 (55%) in r²SCAN+rVV10, 0.35 (39%) in optB88-vdW and 0.16 (18%) in RPBE. On average rev-vdW-DF2 put the 7 from the gas 0.56 eV (77%) too low, the 5 splittings on the surface 0.29 eV (31%) too low and the 3 recombinations 0.28 eV (22%) too high. In rev-vdW-DF2, 29 differences between them of over 0.2 eV (0.87 on average) were 58% off, and 86% had the right sign. So rev-vdW-DF2 missed our pass mark (0.2 eV and 25%, with differences under 50% off and 85% right in sign). RPBE met it. Trends between faces are barely tested. No measured case had a halogen, a precursor or a large ligand, or was on Mo or a silicide.", "Against 9 binding energies of H, O and small molecules on Ru, Rh and Ir, derived from measurements, the mean absolute error was 0.33 eV (29% of the mean size) in rev-vdW-DF2, 0.49 (43%) in r²SCAN+rVV10, 0.33 (29%) in optB88-vdW and 0.29 (25%) in RPBE. In rev-vdW-DF2, all of them were too strong. RPBE's error is mostly that of NH₃ and two alkanes, which it binds too weakly or not at all. In rev-vdW-DF2, 7 differences between them of over 0.2 eV (0.61 on average) were 25% off, and 100% had the right sign. So rev-vdW-DF2 missed our pass mark (0.2 eV and 25%, with differences under 50% off and 85% right in sign). Trends between faces are barely tested. No measured case had a halogen, a precursor or a large ligand, or was on Mo or a compound."], "this_network": {"fragments": 59, "steps": {"with a saddle": 83, "with no saddle on their lowest proposed path": 2, "with an estimated top": 1, "dropped, since a fragment of theirs falls apart by itself": 1}, "layers": 13}, "how_steps_are_given": "Each functional's list is the reaction energy and the barrier (electronic, in eV), and log10 of the rate constant per second at 200, 300 and 400 °C. All are for the bare face, and count from reactants that lie apart, so crowding changes them. A rate is the constant times each reactant's coverage, and a landing's is for one site at its dose's pressure. The bonds and the prefactor are rev-vdW-DF2's, and the prefactor goes with the electronic barrier at 300 °C. The lists of fastest steps rank only scissions, chosen transfers and desorption, and not additions or most other reverse steps, which may be faster.", "cycle": {"simulation": "rev-vdW-DF2's at 400 °C", "outcome": "no growth of Ru, with solid C favoured", "route": "A closed route for one unit of film, which doesn't run at any useful rate. It's pieced together from the commonest steps in any of that simulation's cycles, with a preference for taking up a co-reactant and for ordinary by-products.", "net": {"reaction": "Ru(acac)3(g) + 9 Zn(C2H5)2(g) → Ru(s) + 9 Zn(g) + 45/2 C2H4(g) + 6 CO(g) + 21/2 H2(g)", "electronic energy, and free energy at 200, 300 and 400 °C with each gas at 1 bar, in eV": {"rev-vdW-DF2": [28.63, 0.78, -4.27, -9.28], "r²SCAN+rVV10": [35.46, 7.61, 2.56, -2.45], "optB88-vdW": [27.59, -0.26, -5.31, -10.32], "RPBE": [23.54, -4.31, -9.36, -14.38]}, "agreement": "The functionals disagree on the sign at 300 °C, where they differ by up to 11.92 eV, or 222% of its mean size.", "by_other_methods": {"about": "Enthalpy at 298 K, partly from measurement. The gases and the solid's free atoms are in each method, in Gaussians, with rev-vdW-DF2's vibrations. The atoms condense by their elements' measured enthalpies of sublimation (CRC Handbook, 2000), and a compound forms from its elements in rev-vdW-DF2. It has no spin–orbit coupling, whose lowering of a heavy atom would put deposition further downhill. No rate or simulation uses it. Against the tabulated enthalpies of 12 reductions of gaseous halides and oxides by H₂, the mean absolute error was 0.46 eV (20% of the mean size) in ωB97M-V, 0.55 (23%) in ωB97M(2) and 0.35 (15%) in CCSD(T). So ωB97M-V missed our pass mark (0.5 eV and 15%). On the 26 reactions by which the slabs' methods were checked, the mean absolute error was 0.72 eV (21% of the mean size) in ωB97M-V, 0.85 (25%) in ωB97M(2) and 0.32 (9.4%) in CCSD(T). On the 3 that burn ligands, the mean absolute error was 1.68 eV (2.7% of the mean size) in ωB97M-V, 1.68 (2.7%) in ωB97M(2) and 0.32 (2.1%) in CCSD(T) (on the 1 that gave a value). No scored case had Rh or Ir.", "enthalpy_at_25_°C_eV": {"ωB97M-V": 24.98, "ωB97M(2)": 26.08}}}, "doses": [{"dose": "Ru(acac)3", "sum": "Ru(acac)3(g) → Ru(s) + 6 CO(g) + 21/2 H2(g) + 9/2 C2*", "steps": [{"step": "Ru(acac)3(g) → Ru(acac)3*", "rev-vdW-DF2": [-3.3, 0.0, 3.6, 3.6, 3.5], "r²SCAN+rVV10": [-3.88, 0.0, 3.6, 3.6, 3.5], "optB88-vdW": [-3.23, 0.0, 3.6, 3.6, 3.5], "RPBE": [1.01, 1.01, -16.8, -15.0, -13.7]}, {"step": "Ru(acac)3* → Ru(CH3C(O)CHC(CH2)O)(acac)2* + H*", "rev-vdW-DF2": [-1.77, 0.24, 11.6, 11.9, 12.0], "r²SCAN+rVV10": [-2.25, 0.13, 12.8, 12.8, 12.8], "optB88-vdW": [-1.5, 0.34, 10.5, 10.9, 11.3], "RPBE": [-0.39, 0.28, 11.2, 11.5, 11.7], "bonds_at_the_saddle": "C–H 1.42 Å", "log10_prefactor": 14.0}, {"step": "Ru(CH3C(O)CHC(CH2)O)(acac)2* → Ru(acac)2* + CH3C(O)CHC(CH2)O*", "rev-vdW-DF2": [-0.54, 0.59, 7.0, 8.1, 8.9], "r²SCAN+rVV10": [-0.44, 0.82, 4.5, 6.1, 7.2], "optB88-vdW": [-0.43, 0.57, 7.3, 8.3, 9.1], "RPBE": [-0.67, 0.37, 9.4, 10.1, 10.6], "bonds_at_the_saddle": "Ru–O 2.77 Å", "log10_prefactor": 13.3}, {"step": "Ru(acac)2* → Ru(CH3C(O)CHC(CH2)O)(acac)* + H*", "rev-vdW-DF2": [-0.67, 0.23, 11.9, 12.1, 12.3], "r²SCAN+rVV10": [-0.81, 0.16, 12.7, 12.8, 12.9], "optB88-vdW": [-0.61, 0.32, 11.0, 11.3, 11.6], "RPBE": [-0.55, 0.34, 10.7, 11.1, 11.4], "bonds_at_the_saddle": "C–H 1.40 Å", "log10_prefactor": 14.1}, {"step": "Ru(CH3C(O)CHC(CH2)O)(acac)* → Ru(acac)* + CH3C(O)CHC(CH2)O*", "note": "Its top is the highest of several saddles.", "rev-vdW-DF2": [0.34, 1.27, 0.2, 2.5, 4.1], "r²SCAN+rVV10": [0.42, 1.4, -1.2, 1.3, 3.1], "optB88-vdW": [0.26, 1.33, -0.4, 2.0, 3.7], "RPBE": [-0.86, 1.04, 2.6, 4.5, 5.8], "bonds_at_the_saddle": "Ru–O 2.94 Å", "log10_prefactor": 13.6}, {"step": "Ru(acac)* → Ru(CH3C(O)CHC(CH2)O)* + H*", "rev-vdW-DF2": [-0.72, 0.23, 10.7, 10.9, 11.0], "r²SCAN+rVV10": [-0.91, 0.08, 12.4, 12.2, 12.1], "optB88-vdW": [-0.56, 0.43, 8.6, 9.2, 9.5], "RPBE": [0.11, 1.06, 1.9, 3.6, 4.8], "bonds_at_the_saddle": "C–H 1.39 Å", "log10_prefactor": 12.9}, {"step": "Ru(CH3C(O)CHC(CH2)O)* → Ru* + CH3C(O)CHC(CH2)O*", "rev-vdW-DF2": [-0.05, 0.51, 7.1, 8.0, 8.7], "r²SCAN+rVV10": [-0.1, 0.51, 7.1, 8.0, 8.7], "optB88-vdW": [0.04, 0.51, 7.1, 8.0, 8.7], "RPBE": [0.18, 0.55, 6.7, 7.7, 8.4], "bonds_at_the_saddle": "Ru–O 2.33 Å", "log10_prefactor": 12.5}, {"step": "CH3C(O)CHC(CH2)O* → CH2C(O)CHC(CH2)O* + H*", "times": "3", "rev-vdW-DF2": [-0.6, 0.17, 11.9, 12.1, 12.2], "r²SCAN+rVV10": [-0.65, 0.18, 11.8, 12.0, 12.1], "optB88-vdW": [-0.53, 0.25, 11.0, 11.3, 11.5], "RPBE": [-0.47, 0.27, 10.9, 11.2, 11.4], "bonds_at_the_saddle": "C–H 1.44 Å", "log10_prefactor": 13.5}, {"step": "CH2C(O)CHC(CH2)O* → CH2C(O)CHC(CH)O* + H*", "times": "3", "rev-vdW-DF2": [0.43, 0.96, 4.6, 6.2, 7.2], "r²SCAN+rVV10": [0.42, 0.98, 4.4, 6.0, 7.1], "optB88-vdW": [0.56, 1.09, 3.3, 5.0, 6.3], "RPBE": [0.59, 1.13, 2.9, 4.7, 6.0], "bonds_at_the_saddle": "C–H 1.65 Å", "log10_prefactor": 14.6}, {"step": "CH2C(O)CHC(CH)O* → CH2C(O)CHC(C)O* + H*", "times": "3", "rev-vdW-DF2": [-0.2, 0.45, 9.4, 10.1, 10.6], "r²SCAN+rVV10": [-0.29, 0.41, 9.9, 10.5, 10.9], "optB88-vdW": [-0.16, 0.5, 8.9, 9.7, 10.2], "RPBE": [-0.2, 0.45, 9.4, 10.1, 10.5], "bonds_at_the_saddle": "C–H 1.62 Å", "log10_prefactor": 14.0}, {"step": "CH2C(O)CHC(C)O* → CH2C(CH)O* + CCO*", "times": "3", "rev-vdW-DF2": [0.13, 0.92, 5.1, 6.7, 7.9], "r²SCAN+rVV10": [0.21, 1.06, 3.6, 5.5, 6.9], "optB88-vdW": [0.12, 0.91, 5.2, 6.8, 8.0], "RPBE": [-0.25, 0.66, 7.9, 9.1, 9.9], "bonds_at_the_saddle": "C–C 1.93 Å", "log10_prefactor": 14.9}, {"step": "CH2C(CH)O* → CH2C(C)O* + H*", "times": "3", "rev-vdW-DF2": [-0.27, 0.37, 10.2, 10.7, 11.1], "r²SCAN+rVV10": [-0.33, 0.36, 10.3, 10.8, 11.2], "optB88-vdW": [-0.23, 0.41, 9.7, 10.3, 10.8], "RPBE": [-0.22, 0.41, 9.7, 10.3, 10.8], "bonds_at_the_saddle": "C–H 1.61 Å", "log10_prefactor": 14.0}, {"step": "CH2C(C)O* → CCO* + CH2*", "times": "3", "rev-vdW-DF2": [-0.27, 0.54, 8.8, 9.7, 10.3], "r²SCAN+rVV10": [-0.24, 0.63, 7.9, 9.0, 9.7], "optB88-vdW": [-0.24, 0.61, 8.1, 9.1, 9.8], "RPBE": [-0.49, 0.41, 10.3, 10.9, 11.3], "bonds_at_the_saddle": "C–C 1.91 Å", "log10_prefactor": 14.5}, {"step": "CCO* → CO* + C*", "times": "6", "rev-vdW-DF2": [-0.63, 0.38, 9.0, 9.6, 10.0], "r²SCAN+rVV10": [-0.81, 0.31, 9.7, 10.2, 10.6], "optB88-vdW": [-0.62, 0.43, 8.4, 9.2, 9.7], "RPBE": [-0.59, 0.44, 8.4, 9.1, 9.6], "bonds_at_the_saddle": "C–C 1.76 Å", "log10_prefactor": 13.0}, {"step": "CO* → CO(g)", "times": "6", "rev-vdW-DF2": [2.03, 2.03, -5.3, -1.7, 0.8], "r²SCAN+rVV10": [2.22, 2.22, -7.3, -3.4, -0.6], "optB88-vdW": [1.99, 1.99, -4.8, -1.3, 1.1], "RPBE": [1.65, 1.65, -1.2, 1.7, 3.7], "log10_prefactor": 16.2}, {"step": "CH2* → CH* + H*", "times": "3", "rev-vdW-DF2": [-0.59, 0.07, 12.9, 12.9, 13.0], "r²SCAN+rVV10": [-0.65, 0.06, 13.0, 13.0, 13.0], "optB88-vdW": [-0.57, 0.08, 12.7, 12.8, 12.8], "RPBE": [-0.55, 0.07, 12.8, 12.9, 12.9], "bonds_at_the_saddle": "C–H 1.50 Å", "log10_prefactor": 13.5}, {"step": "CH* + C* → CHC*", "times": "3", "rev-vdW-DF2": [0.3, 1.35, -1.4, 1.1, 2.9], "r²SCAN+rVV10": [0.41, 1.48, -2.8, 0.0, 1.9], "optB88-vdW": [0.32, 1.36, -1.5, 1.1, 2.8], "RPBE": [0.26, 1.31, -0.9, 1.5, 3.2], "bonds_at_the_saddle": "C–C 2.12 Å", "log10_prefactor": 13.0}, {"step": "CHC* → C2* + H*", "times": "3", "rev-vdW-DF2": [0.48, 1.31, 0.7, 2.9, 4.5], "r²SCAN+rVV10": [0.42, 1.31, 0.7, 2.9, 4.5], "optB88-vdW": [0.52, 1.35, 0.3, 2.6, 4.2], "RPBE": [0.55, 1.37, 0.0, 2.4, 4.0], "bonds_at_the_saddle": "C–H 1.60 Å", "log10_prefactor": 14.4}, {"step": "2 C* → C2*", "times": "3/2", "rev-vdW-DF2": [0.74, 1.89, -6.7, -3.2, -0.8], "r²SCAN+rVV10": [0.87, 2.03, -8.3, -4.5, -1.8], "optB88-vdW": [0.73, 1.89, -6.8, -3.3, -0.8], "RPBE": [0.68, 1.84, -6.2, -2.8, -0.4], "bonds_at_the_saddle": "C–C 2.03 Å", "log10_prefactor": 13.4}, {"step": "2 H* → H2*, with no saddle by assumption", "times": "21/2", "note": "Many starts of H2* fell apart as they relaxed on the learned potential PET-MAD, so the simulation lets it split and rejoin with no saddle, beside any path that has one. DFT didn't test that.", "reaction_energy_eV": {"rev-vdW-DF2": 0.71, "r²SCAN+rVV10": 0.77, "optB88-vdW": 0.67, "RPBE": 0.66}}, {"step": "H2* → H2(g)", "times": "21/2", "rev-vdW-DF2": [0.52, 0.52, 9.1, 9.9, 10.5], "r²SCAN+rVV10": [0.69, 0.69, 7.3, 8.5, 9.3], "optB88-vdW": [0.44, 0.44, 9.9, 10.6, 11.1], "RPBE": [0.28, 0.28, 11.6, 12.0, 12.3], "log10_prefactor": 14.5}, {"step": "Ru* → Ru(s)", "reaction_energy_eV": {"rev-vdW-DF2": -1.34, "r²SCAN+rVV10": -1.37, "optB88-vdW": -1.26, "RPBE": -1.24}}]}, {"dose": "Zn(C2H5)2", "sum": "9 Zn(C2H5)2(g) + 9/2 C2* → 9 Zn(g) + 45/2 C2H4(g)", "steps": [{"step": "Zn(C2H5)2(g) → Zn(C2H5)* + C2H5*", "times": "9", "note": "No minimum was found for Zn(C2H5)2*, whose pieces stand for it.", "rev-vdW-DF2": [-2.38, 0.0, 4.9, 4.8, 4.8], "r²SCAN+rVV10": [-2.72, 0.0, 4.9, 4.8, 4.8], "optB88-vdW": [-2.3, 0.0, 4.9, 4.8, 4.8], "RPBE": [-1.11, 0.0, 4.9, 4.8, 4.8]}, {"step": "Zn(C2H5)* → Zn* + C2H5*", "times": "9", "rev-vdW-DF2": [-0.43, 0.35, 8.6, 9.2, 9.6], "r²SCAN+rVV10": [-0.46, 0.25, 9.7, 10.1, 10.3], "optB88-vdW": [-0.29, 0.39, 8.1, 8.8, 9.3], "RPBE": [0.16, 0.75, 4.4, 5.7, 6.6], "bonds_at_the_saddle": "Zn–C 2.08 Å", "log10_prefactor": 12.3}, {"step": "C2H5* → C2H4* + H*", "times": "18", "rev-vdW-DF2": [-0.46, 0.22, 11.5, 11.7, 11.9], "r²SCAN+rVV10": [-0.55, 0.18, 12.0, 12.1, 12.2], "optB88-vdW": [-0.34, 0.33, 10.4, 10.8, 11.1], "RPBE": [-0.21, 0.41, 9.6, 10.1, 10.5], "bonds_at_the_saddle": "C–H 1.49 Å", "log10_prefactor": 13.7}, {"step": "C2* + H* → CHC*", "times": "9/2", "rev-vdW-DF2": [-0.48, 0.82, 4.7, 6.3, 7.4], "r²SCAN+rVV10": [-0.42, 0.89, 4.1, 5.7, 6.9], "optB88-vdW": [-0.52, 0.83, 4.7, 6.3, 7.3], "RPBE": [-0.55, 0.82, 4.8, 6.3, 7.4], "bonds_at_the_saddle": "C–H 1.60 Å", "log10_prefactor": 13.5}, {"step": "CHC* + H* → CH2C*", "times": "9/2", "rev-vdW-DF2": [0.1, 0.9, 3.8, 5.4, 6.6], "r²SCAN+rVV10": [0.18, 0.94, 3.3, 5.1, 6.3], "optB88-vdW": [-0.03, 0.91, 3.7, 5.4, 6.6], "RPBE": [-0.05, 0.89, 3.9, 5.6, 6.8], "bonds_at_the_saddle": "C–H 1.48 Å", "log10_prefactor": 13.4}, {"step": "CH2C* + H* → CH2CH*", "times": "9/2", "rev-vdW-DF2": [0.52, 0.62, 6.5, 7.7, 8.5], "r²SCAN+rVV10": [0.57, 0.66, 6.1, 7.3, 8.2], "optB88-vdW": [0.5, 0.62, 6.5, 7.7, 8.5], "RPBE": [0.49, 0.6, 6.7, 7.8, 8.6], "bonds_at_the_saddle": "C–H 1.52 Å", "log10_prefactor": 13.1}, {"step": "CH2CH* + H* → C2H4*", "times": "9/2", "rev-vdW-DF2": [0.31, 0.59, 6.7, 7.9, 8.7], "r²SCAN+rVV10": [0.35, 0.62, 6.4, 7.6, 8.4], "optB88-vdW": [0.27, 0.59, 6.7, 7.9, 8.7], "RPBE": [0.28, 0.58, 6.8, 8.0, 8.7], "bonds_at_the_saddle": "C–H 1.57 Å", "log10_prefactor": 13.1}, {"step": "C2H4* → C2H4(g)", "times": "45/2", "rev-vdW-DF2": [1.45, 1.45, 1.4, 4.1, 6.0], "r²SCAN+rVV10": [1.72, 1.72, -1.5, 1.7, 3.9], "optB88-vdW": [1.28, 1.28, 3.3, 5.6, 7.3], "RPBE": [0.53, 0.53, 11.2, 12.2, 12.9], "log10_prefactor": 16.9}, {"step": "Zn* → Zn(g)", "times": "9", "rev-vdW-DF2": [1.64, 1.64, -3.3, -0.3, 1.8], "r²SCAN+rVV10": [2.07, 2.07, -7.8, -4.1, -1.4], "optB88-vdW": [1.59, 1.59, -2.7, 0.2, 2.2], "RPBE": [1.18, 1.18, 1.7, 3.8, 5.2], "log10_prefactor": 14.1}]}]}, "competing_reactions": {"fastest_steps_of_each_reactant_and_ligand": {"Ru(acac)3*": [{"step": "Ru(acac)3* → Ru(CH3C(O)CHC(CH2)O)(acac)2* + H*", "values": "as above"}, {"step": "Ru(acac)3* → Ru(acac)2* + acac*", "note": "Its top is the highest of several saddles.", "rev-vdW-DF2": [-1.77, 0.41, 8.1, 8.9, 9.5], "r²SCAN+rVV10": [-1.97, 0.45, 7.7, 8.6, 9.2], "optB88-vdW": [-1.48, 0.37, 8.5, 9.3, 9.8], "RPBE": [-0.64, 0.32, 9.1, 9.8, 10.2], "bonds_at_the_saddle": "Ru–O 2.08 Å", "log10_prefactor": 12.5}, {"step": "Ru(acac)3* + H* → Ru(acac)2* + Hacac*", "note": "Its top isn't a converged saddle, but is held where a learned potential's was.", "rev-vdW-DF2": [-1.18, 1.11, 1.6, 3.7, 5.1], "r²SCAN+rVV10": [-1.3, 1.11, 1.7, 3.7, 5.2], "optB88-vdW": [-0.93, 1.08, 1.9, 3.9, 5.3], "RPBE": [-0.16, 0.96, 3.2, 5.0, 6.3], "log10_prefactor": 13.4}, {"step": "Ru(acac)3* → Ru(acac)3(g)", "rev-vdW-DF2": [3.3, 3.3, -12.5, -6.3, -1.9], "r²SCAN+rVV10": [3.88, 3.88, -18.7, -11.4, -6.3], "optB88-vdW": [3.23, 3.23, -11.8, -5.7, -1.4], "RPBE": [-1.01, 0.0, 13.0, 13.1, 13.1], "log10_prefactor": 22.7}], "acac*": [{"step": "acac* → CH3C(O)CHC(CH2)O* + H*", "rev-vdW-DF2": [-0.54, 0.24, 12.0, 12.2, 12.4], "r²SCAN+rVV10": [-0.72, 0.12, 13.0, 13.1, 13.1], "optB88-vdW": [-0.45, 0.34, 11.0, 11.4, 11.7], "RPBE": [-0.41, 0.34, 11.0, 11.4, 11.7], "bonds_at_the_saddle": "C–H 1.43 Å", "log10_prefactor": 14.4}], "C2H5*": [{"step": "C2H5* → CH3CH* + H*", "rev-vdW-DF2": [-0.45, 0.23, 11.6, 11.9, 12.1], "r²SCAN+rVV10": [-0.49, 0.23, 11.7, 11.9, 12.1], "optB88-vdW": [-0.38, 0.29, 11.0, 11.4, 11.6], "RPBE": [-0.38, 0.28, 11.1, 11.5, 11.7], "bonds_at_the_saddle": "C–H 1.54 Å", "log10_prefactor": 13.9}, {"step": "C2H5* → C2H4* + H*", "values": "as above"}, {"step": "C2H5* → CH2* + CH3*", "rev-vdW-DF2": [-0.36, 0.95, 4.2, 5.9, 7.0], "r²SCAN+rVV10": [-0.47, 0.98, 3.9, 5.6, 6.8], "optB88-vdW": [-0.24, 0.99, 3.8, 5.5, 6.7], "RPBE": [-0.11, 1.09, 2.8, 4.6, 6.0], "bonds_at_the_saddle": "C–C 2.01 Å", "log10_prefactor": 14.2}]}, "the_precursor_alone": {"about": "One dose and purge of the precursor on the clean face at 400 °C, in rev-vdW-DF2's simulation.", "gases_given_off_less_taken_up_per_nm2": {"H2(g)": 8.9, "CO(g)": 5.1, "Ru(acac)3(g)": -0.85}, "left_on_each_nm2": {"C2*": 2.9, "C*": 1.8}, "one_of_its_routes": "Ru(acac)3(g) → Ru(s) + 6 CO(g) + 21/2 H2(g) + 3 C2* + 3 C*", "steps": [{"step": "Ru(acac)3(g) → Ru(acac)3*", "values": "as above"}, {"step": "Ru(acac)3* → Ru(CH3C(O)CHC(CH2)O)(acac)2* + H*", "values": "as above"}, {"step": "Ru(CH3C(O)CHC(CH2)O)(acac)2* → Ru(acac)2* + CH3C(O)CHC(CH2)O*", "values": "as above"}, {"step": "Ru(acac)2* → Ru(CH3C(O)CHC(CH2)O)(acac)* + H*", "values": "as above"}, {"step": "Ru(CH3C(O)CHC(CH2)O)(acac)* → Ru(acac)* + CH3C(O)CHC(CH2)O*", "values": "as above"}, {"step": "Ru(acac)* → Ru(CH3C(O)CHC(CH2)O)* + H*", "values": "as above"}, {"step": "Ru(CH3C(O)CHC(CH2)O)* → Ru* + CH3C(O)CHC(CH2)O*", "values": "as above"}, {"step": "CH3C(O)CHC(CH2)O* → CH2C(O)CHC(CH2)O* + H*", "times": "3", "values": "as above"}, {"step": "CH2C(O)CHC(CH2)O* → CH2C(O)CHC(CH)O* + H*", "times": "3", "values": "as above"}, {"step": "CH2C(O)CHC(CH)O* → CH2C(O)CHC(C)O* + H*", "times": "3", "values": "as above"}, {"step": "CH2C(O)CHC(C)O* → CH2C(CH)O* + CCO*", "times": "3", "values": "as above"}, {"step": "CH2C(CH)O* → CH2C(C)O* + H*", "times": "3", "values": "as above"}, {"step": "CH2C(C)O* → CCO* + CH2*", "times": "3", "values": "as above"}, {"step": "CCO* → CO* + C*", "times": "6", "values": "as above"}, {"step": "CO* → CO(g)", "times": "6", "values": "as above"}, {"step": "CH2* → CH* + H*", "times": "3", "values": "as above"}, {"step": "CH* + C* → CHC*", "times": "3", "values": "as above"}, {"step": "CHC* → C2* + H*", "times": "3", "values": "as above"}, {"step": "2 H* → H2*, with no saddle by assumption", "times": "21/2", "values": "as above"}, {"step": "H2* → H2(g)", "times": "21/2", "values": "as above"}, {"step": "Ru* → Ru(s)", "values": "as above"}]}, "by_thermodynamics": {"about": "Each reactant's most favourable overall reaction by itself or with the film, whatever its rate, among the calculated solids and this network's gases, by rev-vdW-DF2's free energy at 300 °C.", "Ru(acac)3": {"reaction": "Ru(acac)3(g) → Ru(s) + 27/4 C(s) + 3 CO2(g) + 21/4 CH4(g)", "electronic energy, and free energy at 200, 300 and 400 °C with each gas at 1 bar, in eV": {"rev-vdW-DF2": [-4.47, -9.47, -10.4, -11.32], "r²SCAN+rVV10": [-4.12, -9.11, -10.05, -10.97], "optB88-vdW": [-4.3, -9.3, -10.24, -11.15], "RPBE": [-5.27, -10.27, -11.2, -12.12]}, "agreement": "The functionals agree on the sign at 300 °C, where they differ by up to 1.15 eV, or 11% of its mean size."}, "Zn(C2H5)2": {"reaction": "1/3 Ru(s) + Zn(C2H5)2(g) → 1/3 RuZn3(s) + 3/2 C(s) + 5/2 CH4(g)", "electronic energy, and free energy at 200, 300 and 400 °C with each gas at 1 bar, in eV": {"rev-vdW-DF2": [-2.44, -3.19, -3.33, -3.46], "r²SCAN+rVV10": [-2.72, -3.47, -3.61, -3.74], "optB88-vdW": [-2.44, -3.19, -3.33, -3.46], "RPBE": [-2.0, -2.76, -2.9, -3.03]}, "agreement": "The functionals agree on the sign at 300 °C, where they differ by up to 0.71 eV, or 22% of its mean size."}}, "decomposition_in_the_gas": {"method": "Single points in Gaussian bases in our DFT code, on PBE0-D3(BJ) structures, for the single steps that a search with the learned potential OrbMol-v2 found likeliest. Saddles have transition-state theory's rates, and bonds that break without one a ceiling, from rejoining at every collision. The rates are for 10 Pa of the vapour in 100 Pa of N2, and are forward ones alone, so less is lost where the products rejoin. Surfaces, chains and routes of several steps aren't counted, and can be far faster. Against 5 measured rates of silanes' and aluminium alkyls' eliminations at high pressure, the rates were off by a mean factor of 18.1 in ωB97M-V, 19.8 in PBE0-D3(BJ) and 86.0 in r²SCAN-D4. As free-energy barriers, in ωB97M-V, 8 differences between them of over 0.2 eV (0.68 on average) were 29% off, and 100% had the right sign. So ωB97M-V missed our pass mark (tenfold, with differences under 50% off and 85% right in sign). No transition metal's rate was checked, nor the slowing at low pressure. These rates aren't in the simulation.", "Ru(acac)3": {"fastest_at_400_°C": "Ru(acac)3 → Ru(CH3C(O)CHCO)(acac)2 + CH3", "log10 of a ceiling on the calculated channels' forward rate per second at 200, 300 and 400 °C": {"ωB97M-V": [-11.2, -6.0, -2.2], "PBE0-D3(BJ)": [-10.8, -5.5, -1.7], "r²SCAN-D4": [-7.6, -3.1, 0.1], "ωB97M(2)": [-9.3, -4.5, -1.1]}}, "Zn(C2H5)2": {"fastest_at_400_°C": "Zn(C2H5)2 → Zn(C2H5) + C2H5", "doubts": ["The total lacks Zn(C2H5)2 → Zn(CH3CH) + C2H6, which has no rate but may be faster."], "log10 of a ceiling on the calculated channels' forward rate per second at 200, 300 and 400 °C": {"ωB97M-V": [-8.5, -4.7, -1.7], "PBE0-D3(BJ)": [-8.0, -4.0, -0.7], "r²SCAN-D4": [-6.4, -2.9, 0.0], "ωB97M(2)": [-8.7, -5.0, -2.1], "CCSD(T)": [-8.4, -4.7, -2.1]}}}}, "simulated_growth": {"about": "Simulated every 25 °C. Growth is the metal's atoms a nm² in the last cycle, and counts from 0.15. It's unlimited, as in chemical vapour deposition, if it's over 30 or if a dose of the precursor by itself still deposits over a quarter as much after 200 to 1,900 s of it, on the shared steps, which lack any traps or routes that this cycle's add. That deposit may then still be changing, by tenfold or more. What one reactant deposits otherwise is named at about that share, and etching is a net loss of the metal. Such rates assume an endless supply of gas. Self-limited growth needn't be saturated, since the cycle may clear the residues that stop a reactant by itself. A window is where growth is self-limited, the metal's share of the deposit is within 9 at.% of the film's, the precursor doesn't go on depositing with its residues, and no foreign solid is named. One is named only if it's favoured at the end of every dose (in unlimited growth, of the precursor's), among the elements and the incomplete set of compounds, nearly all binary, that were calculated. The face also has to hold over one atom a nm² of each of its foreign elements, even if only in whole ligands, so a solid may be favoured within a window too. Of several, the one that gains most for each of its atoms is named, though another may be more stable. All four functionals put every checked deposition from a halide, a carbonyl or RuO4 too far uphill, by about half of its enthalpy's mean size, so a lack of growth, or etching, may be false even where they agree.", "doubt": "The precursor's carbon has no sink in the model's main runs, so any that stays shuts the face, and limits the growth by assumption. A lack of deposition by the precursor alone, or a window's upper end, is therefore no sign that it's stable. In the other limit, if its carbon can also become graphite with no barrier, which may be too easy, the precursor alone first goes on depositing at 175 °C in rev-vdW-DF2. Only bare C atoms and chains become graphite, so any other fragments can jam the face, and delay that by over 100 K. In r²SCAN+rVV10 the equations couldn't be integrated at some temperatures up to 400 °C, which count as giving no growth. Zn leaves as fast as its vapour pressure in the model allows at 50 to 100 °C in rev-vdW-DF2; 200 to 275 and 325 to 650 °C in r²SCAN+rVV10. That rate is an upper bound, and the pressure can be several powers of ten off, so any etching, onset or end of growth there is unsure.", "rev-vdW-DF2": {"outcomes": {"50 °C": "the cycles deposit an excess of the co-reactant's metal, with solid C favoured; the co-reactant by itself, from the clean face, goes on depositing its own metal", "75 °C": "the cycles deposit an excess of the co-reactant's metal, with solid C favoured", "100 to 650 °C": "no growth of Ru, with solid C favoured"}, "°C": [100, 150, 200, 250, 300, 350, 400], "Ru in a cycle": [0, 0, 0, 0, 0, 0, 0], "Ru from the precursor alone, with no sink for its carbon": [0, 0, 0, 0, 0, 0, 0], "Ru from the precursor alone, if its residues can form solids, and its carbon graphite, with no barrier": [0, 0.025, 0.96, 15, 150, 1100, 6000], "still_changing_in_the_last_cycle": "50 °C", "C left in broken ligands by its first dose": [9.2, 10, 16, 13, 11, 9.0, 7.7], "at_400_°C_where_the_cycles_give_no_growth": {"left_on_each_nm2": {"C2*": 6.0, "Zn*": 0.56, "CHC*": 0.21, "CH*": 0.15}}}, "r²SCAN+rVV10": {"outcomes": {"50 to 275 °C": "the cycles deposit an excess of the co-reactant's metal, with solid C favoured; the co-reactant by itself, from the clean face, goes on depositing its own metal", "300 °C": "the equations couldn't be integrated", "325 to 625 °C": "the cycles deposit an excess of the co-reactant's metal, with solid C favoured; the co-reactant by itself, from the clean face, goes on depositing its own metal", "650 °C": "no growth of Ru, with solid C favoured"}, "°C": [100, 150, 200, 250, 350, 400], "Ru in a cycle": [0, 0, 0, 0, 0, 0], "Zn in a cycle": [42, 280, 4200, 7100, 38000, 120000], "Ru from the precursor alone, with no sink for its carbon": [0, 0.0057, 0, 0, 0, 0], "Ru from the precursor alone, if its residues can form solids, and its carbon graphite, with no barrier": [0, 0.0072, 0.12, 2.3, 240, 1400], "atoms from Zn(C2H5)2 alone, in one dose after a long exposure of the clean face": [310, 320, 4200, 7100, 38000, 120000], "still_changing_in_the_last_cycle": "50 and 100 °C", "C left in broken ligands by its first dose": [9.2, 9.1, 10, 15, 12, 11]}, "optB88-vdW": {"outcomes": {"50 °C": "no growth of Ru, with solid C favoured; the co-reactant by itself, from the clean face, goes on depositing its own metal", "75 to 650 °C": "no growth of Ru, with solid C favoured"}, "°C": [100, 150, 200, 250, 300, 350, 400], "Ru in a cycle": [0, 0, 0, 0, 0, 0, 0], "Ru from the precursor alone, with no sink for its carbon": [0, 0.013, 0, 0, 0, 0, 0], "Ru from the precursor alone, if its residues can form solids, and its carbon graphite, with no barrier": [0, 0.043, 1.3, 14, 160, 1000, 5100], "C left in broken ligands by its first dose": [9.1, 9.3, 13, 11, 9.2, 8.0, 7.0], "at_400_°C_where_the_cycles_give_no_growth": {"left_on_each_nm2": {"C2*": 5.9, "C*": 0.15, "CHC*": 0.084}}}, "RPBE": {"outcomes": {"50 to 650 °C": "no growth of Ru, with solid C favoured"}, "°C": [100, 150, 200, 250, 300, 350, 400], "Ru in a cycle": [0, 0, 0, 0, 0, 0, 0], "Ru from the precursor alone, with no sink for its carbon": [0, 0, 0, 0, 0, 0, 0], "Ru from the precursor alone, if its residues can form solids, and its carbon graphite, with no barrier": [0, 0, 0, 0, 0, 0, 0], "C left in broken ligands by its first dose": [0, 0, 0, 0, 0, 0, 0], "at_400_°C_where_the_cycles_give_no_growth": {"left_on_each_nm2": {"C2*": 2.8, "C*": 1.5}}}, "rev-vdW-DF2, if every adsorbate crowds every other": {"50 to 650 °C": "no growth of Ru, with solid C favoured"}}, "one_simulated_cycle": {"about": "Cycle 3 of rev-vdW-DF2's simulation at 400 °C, on each nm². Only the largest amounts are given.", "doses": [{"dose": "Ru(acac)3", "gases_given_off_less_taken_up": {"Zn(g)": 0.54, "H2(g)": 0.087, "C2H2(g)": 0.0085}, "left_after_its_purge": {"C2*": 6.1, "CHC*": 0.097, "C*": 0.082, "CH*": 0.067}}, {"dose": "Zn(C2H5)2", "gases_given_off_less_taken_up": {"C2H4(g)": 1400000, "H2(g)": 750000, "Zn(C2H5)2(g)": -730000, "Zn(g)": 730000, "C2H2(g)": 31000, "C2H6(g)": 13000, "CH4(g)": 0.068}, "left_after_its_purge": {"C2*": 6.0, "Zn*": 0.56, "CHC*": 0.21, "CH*": 0.15, "C*": 0.08}}]}, "simulated_window_up_to_400_°C": {"rev-vdW-DF2": "none", "r²SCAN+rVV10": "none", "optB88-vdW": "none", "RPBE": "none", "agreement": "No functional has one.", "rev-vdW-DF2, if every adsorbate crowds every other": "none"}}